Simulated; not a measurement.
{"formula": "Pd2Au5Zn5", "space_group": "C2/m", "property": "Bader charges", "method": {"name": "r²SCAN, with Bader's analysis of the density", "program": "our DFT code", "known_error": "In our tests on over 100 crystals, our DFT code's and VASP's mean charges of an element differed by 0.01 e in the median, and by about 0.3 e at most, in perchlorates, where our DFT code's match a calculation with all the electrons."}, "notes": ["Sites are numbered by element in the order of the structure's list, and are given only where an element's atoms differ by 0.05 e or more.", "A Bader charge is not an oxidation state: in a salt it's usually smaller, and in an alloy it also counts how the atoms share the space.", "Our own script averages the atoms' charges, and gives any maximum of the density on a bond between two like atoms of a non-metal or metalloid to those atoms.", "Electrons between the atoms, as in an electride, count as an atom's unless the density has a maximum there.", "The values leave out spin–orbit coupling."], "values": {"mean_charges_e": {"Pd": -0.39, "Au": -0.44, "Zn": 0.59}, "charges_of_unlike_sites_e": {"Au1": -0.53, "Au2": -0.45, "Au3": -0.39}, "mean_basin_volumes_Å3": {"Pd": 16.6, "Au": 20.1, "Zn": 11.6}}, "structure": {"cell": {"a": 7.352, "b": 4.466, "c": 11.86, "beta": 100.08}, "sites": [["Pd", "4i", 0.4666, 0, 0.285], ["Au", "2a", 0, 0, 0], ["Au", "4i", 0.1725, 0, 0.5803], ["Au", "4i", 0.2399, 0, 0.8353], ["Zn", "2d", 0, 0.5, 0.5], ["Zn", "4i", 0.1337, 0, 0.312], ["Zn", "4i", 0.3655, 0, 0.069]], "relaxed_in": "r²SCAN", "starting_structure": "a calculated one from the Alexandria database"}, "ground_state": {"method": "r²SCAN", "program": "our DFT code", "energy_above_hull_meV_per_atom": 73, "magnetic_order": "none"}, "run_times": {"this_property": ["Our DFT code, r²SCAN single point with Bader charges (12 atoms, 576 k-points): 37 s on 16 vCPUs (Intel Xeon)."]}}